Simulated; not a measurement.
{"formula": "Cs2Ce2SnS6", "space_group": "C2/m", "property": "orbital make-up of the electronic states", "method": {"name": "r²SCAN+rVV10, with Löwdin's projections of the states", "program": "our DFT code", "known_error": "In our tests on 61 crystals, our DFT code and VASP agreed within 0.05 eV on a centre and 1 point on a share nine times in ten, but another choice of orbitals often changes a share by 10 to 60% of itself, and typically moves a centre by 0.1 eV, or by 0.3 for an early metal's d and 0.7 for a metal's p."}, "notes": ["Our DFT code projects the states on free atoms' orbitals, made orthogonal by Löwdin's method, and our own script averages over energy, so counts and shares are approximate.", "A shell's centre is the mean energy of the middle 80% of its filled states, over all its element's atoms, and its marks are the means around their 10% and 90% points. Its count includes its share of the bonds, so a formally empty shell has one too.", "Energies are from the valence-band top, and states are counted down to −12 eV, or −17 for Cs 5p, Ce 5d, Sn 5s, Sn 5p and S 3p. A shell may have gaps between its marks, so its centre is a mean and needn't be a level. Weight in a distant band can pull a mark far out, and the centre too.", "The shares of the highest filled and the lowest empty state are means over any states that are degenerate with them. Those within 0.3 eV can differ, since a flatter band nearby can outweigh that state.", "The rest of the states lies in shells that aren't named, such as most elements' outer s, or in no orbital, as between the atoms. Most metals' empty p shells aren't projected on, so their neighbours' counts and shares take in part of that weight.", "The empty d shell of Cs isn't projected on, so the other atoms' shares take in part of that weight.", "The d shell of Ce is wide enough to take in part of the neighbours' states, so its weight in the filled states can be too high.", "These states are calculated without spin–orbit coupling, which would split Ce 4f, Cs 5p and Sn 5p.", "The remaining notes are on the crystal's structure and ground state.", "r²SCAN leaves the 4f electron of trivalent Ce at the Fermi level, which can make an insulator a metal. A partly filled 4f shell has several states in r²SCAN, and a calculation can end in one that is up to 0.1 eV per atom above the lowest."], "caution": "The crystal's structure or ground state is in some doubt; see the notes after the results.", "values": {"filled_shells": {"Cs 5p": {"electrons_per_atom": 6.0, "centre_eV": -8.55, "lower_mark_eV": -8.9, "upper_mark_eV": -8.3}, "Ce 5d": {"electrons_per_atom": 2.1, "centre_eV": null, "lower_mark_eV": null, "upper_mark_eV": -1.4}, "Ce 4f": {"electrons_per_atom": 1.0, "centre_eV": -1.39, "lower_mark_eV": -2.3, "upper_mark_eV": -0.2}, "Sn 5s": {"electrons_per_atom": 1.8, "centre_eV": -4.77, "lower_mark_eV": -8.3, "upper_mark_eV": -0.1}, "Sn 5p": {"electrons_per_atom": 1.6, "centre_eV": null, "lower_mark_eV": null, "upper_mark_eV": -2.3}, "S 3p": {"electrons_per_atom": 4.7, "centre_eV": -2.18, "lower_mark_eV": -3.5, "upper_mark_eV": -1.3}}, "shares_within_0.3_eV_of_the_valence_band_top_percent": {"S 3p": 39, "Sn 5s": 27, "Ce 4f": 17, "Ce 5d": 12, "the rest": 4}, "shares_within_0.3_eV_of_the_conduction_band_bottom_percent": {"Ce 4f": 97, "S 3p": 2, "Ce 5d": 1, "the rest": 1}, "shares_of_the_highest_filled_state_percent": {"S 3p": 38, "Sn 5s": 24, "Ce 4f": 23, "Ce 5d": 7, "the rest": 8}, "shares_of_the_lowest_empty_state_percent": {"Ce 4f": 99}}, "structure": {"cell": {"a": 7.143, "b": 12.38, "c": 8.352, "beta": 105.47}, "sites": [["Cs", "4g", 0, 0.1607, 0], ["Ce", "4h", 0, 0.3341, 0.5], ["Sn", "2c", 0, 0, 0.5], ["S", "4i", 0.2896, 0, 0.3213], ["S", "8j", 0.2284, 0.1742, 0.678]], "relaxed_in": "r²SCAN+rVV10", "starting_structure": "a calculated one from the Alexandria database"}, "ground_state": {"method": "r²SCAN+rVV10", "program": "our DFT code", "energy_above_hull_meV_per_atom": 89, "magnetic_order": "none"}, "notes_on_the_results": {"notes": ["Part of Ce 5d lies far down, among the s bands, which pull its lower mark down to −12.1 eV, and can pull its centre too, which comes out at −3.85 eV, so neither is given as a value.", "Part of Sn 5p lies far down, among the s bands, which pull its lower mark down to −11.9 eV, and can pull its centre too, which comes out at −4.24 eV, so neither is given as a value.", "The highest energy at which Cs 5p holds most of the states is −8.23 eV, and the next band begins 1.80 eV above that.", "The remaining notes are on the crystal's structure and ground state.", "In r²SCAN+rVV10, a gap as narrow as this crystal's is often half the real one, or less.", "Its Ce comes out tetravalent, with no moment, which is doubtful in a compound without N, O, F or Cl: in our tests Ce was trivalent in all 30 such compounds that had a gap and a measured structure, though most of their formulas ask for that. So the real crystal, if it exists, may have moments on Ce, and then a narrower gap or none, whatever the method's usual error."]}, "run_times": {"this_property": ["Our DFT code, r²SCAN+rVV10 single point with density of states (11 atoms, 100 k-points, 567-point k-mesh for the density of states): 52 s on 16 vCPUs (Intel Xeon)."]}}